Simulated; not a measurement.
{"formula": "HfPdAuIn", "space_group": "F-43m", "property": "optical response and colour of a metal", "method": {"name": "r²SCAN", "program": "dft", "known_error": "In our tests on 21 metals, its reflectance near 633 nm missed the measured one by 4 percentage points in the median, but by 19 to 28 in copper, TiN and AuAl₂, and in an earlier test by 38 in VN."}, "notes": ["The spectrum is that of independent particles, without local fields or spin–orbit coupling. The free electrons' damping isn't calculated, but taken as 0.1 eV. The transitions between bands are smeared by 0.1 eV, and their lifetimes, which would smooth peaks and dips, are left out.", "A reflectance is a flat surface's at normal incidence, and the colour is that of its mirror reflection in daylight. They and ε are means over polarisations. The film is free-standing and has that mean ε, and the sunlight is AM1.5G. The sphere is far smaller than the wavelength, and a value for a range is a mean over photon energy. The dip is the lowest clear local minimum from 390 to 750 nm, and its place is only rough.", "r²SCAN puts the filled d bands of Au too high, so any transitions from them begin too low, in a true metal by some tenths of an eV.", "The lowest plasmon is taken as the first energy at which ε₁ rises through zero with an ε₂ under 2, or under 5 if that zero is sharp. The strongest peak of energy loss can lie far higher. Over 8 eV ε₁ often grazes zero, so the plasmon can be many eV wide, and another zero could have counted. Its energy hasn't been tested against measurement."], "values": {"unscreened_plasma_energy_of_free_electrons_eV": 5.25, "lowest_plasmon_eV": 12.68, "interband_onset_eV": null, "reflectance_percent": {"450 nm": 40, "550 nm": 46, "633 nm": 49, "650 nm": 52}, "permittivity_at_633_nm": {"ε1": -1.9, "ε2": 12}, "dip_in_reflectance": {"wavelength_nm": 400, "reflectance_percent": 38}, "interband_ε2": {"0.5 eV": 16, "0.75 eV": 20, "1 eV": 29, "1.25 eV": 27, "1.5 eV": 23, "2 eV": 12, "3 eV": 10, "5 eV": 11}, "plasmonic_quality_−ε1/ε2_at_633_nm": 0.16, "colour_CIELAB": {"L*": 73, "a*": 2, "b*": 6, "C*": 6}, "sunlight_absorbed_by_an_opaque_piece_percent": 45, "daylight_through_a_10_nm_film_percent": 35, "absorption_of_a_small_sphere_in_water_um2_per_um3": {"400 to 700 nm": 18, "700 to 1350 nm": 5.8}, "mean_interband_ε2_from_800_to_2500_nm": 24}, "structure": {"cell": {"a": 6.639}, "sites": [["Hf", "4a", 0, 0, 0], ["Pd", "4c", 0.25, 0.25, 0.25], ["Au", "4d", 0.75, 0.75, 0.75], ["In", "4b", 0.5, 0.5, 0.5]], "relaxed_in": "r²SCAN", "starting_structure": "a calculated one from the Alexandria database"}, "ground_state": {"method": "r²SCAN", "program": "dft", "energy_above_hull_meV_per_atom": 68, "magnetic_order": "none"}, "notes_on_the_results": {"notes": ["The mean ε₁ first rises through zero at 2.06 eV, but with an ε₂ of 12 that is too damped to count as a plasmon. The lowest zero that is sharp, or has little loss, is the plasmon at 12.68 eV.", "Up to 8 eV, the mean ε₂ of the transitions between bands has local peaks of 30 at 1.1 eV and 14 at 4.5 eV. It is already over 1 at 0.3 eV, the lowest energy that is looked at, so no onset is given. A clear window, in which it stays under 1 just above the plasmon, is looked for only where the plasmon lies under 5 eV.", "Between 0.5 and 5 eV, a small sphere of it in water absorbs with its most prominent peak at 3.96 eV, where its cross-section for each volume is 31 μm² per μm³ and ε is 2.1 + 11i. By 5 eV that cross-section has risen further, to 44. The sphere's plasmon needs ε₁ near −3.5 and a small ε₂."]}, "run_times": {"this_property": ["r²SCAN single point with independent-particle optics (4 atoms, 9×9×9 k-mesh, 72 bands, k·p interpolation between the k-points): 30 s on 4 vCPUs (AMD EPYC)."]}}